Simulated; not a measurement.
{"formula": "LaRh2PdB", "space_group": "P4/mmm", "property": "optical response and colour of a metal", "method": {"name": "r²SCAN", "program": "dft", "known_error": "In our tests on 21 metals, its reflectance near 633 nm missed the measured one by 4 percentage points in the median, but by 19 to 28 in copper, TiN and AuAl₂, and in an earlier test by 38 in VN."}, "notes": ["The spectrum is that of independent particles, without local fields or spin–orbit coupling. The free electrons' damping isn't calculated, but taken as 0.1 eV. The transitions between bands are smeared by 0.1 eV, and their lifetimes, which would smooth peaks and dips, are left out.", "A reflectance is a flat surface's at normal incidence, and the colour is that of its mirror reflection in daylight. They and ε are means over polarisations. The film is free-standing and has that mean ε, and the sunlight is AM1.5G. The sphere is far smaller than the wavelength, and a value for a range is a mean over photon energy.", "r²SCAN misplaces the f levels of La, so the transitions from or to them are unreliable.", "The lowest plasmon is taken as the first energy at which ε₁ rises through zero with an ε₂ under 2, or under 5 if that zero is sharp. The strongest peak of energy loss can lie far higher. Over 8 eV ε₁ often grazes zero, so the plasmon can be many eV wide, and another zero could have counted. Its energy hasn't been tested against measurement."], "values": {"unscreened_plasma_energy_of_free_electrons_eV": 2.79, "least_unscreened_plasma_energy_over_polarisations_eV": 2.35, "polarisation_of_plasmon_and_onset": "across c", "lowest_plasmon_eV": 13.14, "interband_onset_eV": null, "reflectance_percent": {"450 nm": 51, "550 nm": 57, "633 nm": 54, "650 nm": 53}, "permittivity_at_633_nm": {"ε1": 14, "ε2": 27}, "interband_ε2": {"0.5 eV": 9.4, "0.75 eV": 12, "1 eV": 15, "1.25 eV": 19, "1.5 eV": 23, "2 eV": 27, "3 eV": 15, "5 eV": 11}, "colour_CIELAB": {"L*": 79, "a*": -2, "b*": 4, "C*": 5}, "sunlight_absorbed_by_an_opaque_piece_percent": 49, "daylight_through_a_10_nm_film_percent": 17, "width_of_hyperbolic_range_eV": 0.0, "absorption_of_a_small_sphere_in_water_um2_per_um3": {"400 to 700 nm": 12, "700 to 1350 nm": 2.8}, "mean_interband_ε2_from_800_to_2500_nm": 16}, "structure": {"cell": {"a": 4.275, "c": 4.314}, "sites": [["La", "1a", 0, 0, 0], ["Rh", "2e", 0, 0.5, 0.5], ["Pd", "1c", 0.5, 0.5, 0], ["B", "1d", 0.5, 0.5, 0.5]], "relaxed_in": "r²SCAN", "starting_structure": "a calculated one from the Open Quantum Materials Database"}, "ground_state": {"method": "r²SCAN", "program": "dft", "energy_above_hull_meV_per_atom": 13, "magnetic_order": "none"}, "notes_on_the_results": {"notes": ["The free electrons' plasma energy is 2.79 eV (3.0 across c and 2.3 along c). The plasmon is given for light polarised across c, where the crystal conducts best. That polarisation's ε₁ first rises through zero at 0.53 eV, but with an ε₂ of 15 that is too damped to count as a plasmon. The lowest zero that is sharp, or has little loss, is the plasmon at 13.14 eV.", "Up to 8 eV, the mean ε₂ of the transitions between bands has a local peak of 30 at 2.1 eV. For light polarised across c, the ε₂ of the transitions between bands is already over 1 at 0.3 eV, the lowest energy that is looked at, so no onset is given. A clear window, in which it stays under 1 just above the plasmon, is looked for only where the plasmon lies under 5 eV.", "Between 0.5 and 5 eV, a small sphere of it in water absorbs with its most prominent peak at 3.88 eV, where its cross-section for each volume is 36 μm² per μm³ and ε is −0.35 + 9.3i for the polarisation that absorbs most. By 5 eV that cross-section has risen further, to 45. The sphere's plasmon needs ε₁ near −3.5 and a small ε₂.", "From 4.89 eV to 5.61 eV, ε₁ is negative for one polarisation and positive for another, and that is the widest of several such stretches. But to count as hyperbolic it has to be larger in size than ε₂ in both, and no such range is 0.05 eV wide. Within that stretch it comes nearest at 4.98 eV, where ε is 0.86 + 9.2i across c and −1.3 + 13i along c."]}, "run_times": {"this_property": ["r²SCAN single point with independent-particle optics (5 atoms, 686 k-points, 87 bands, k·p interpolation between the k-points): 50 s on 4 vCPUs (AMD EPYC)."]}}